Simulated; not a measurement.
{"formula": "HfVGa", "space_group": "I4/mmm", "property": "magnetic moments under pressure", "method": {"name": "r²SCAN, from cells of slightly less and more volume with the shape and atoms relaxed, at 0 K", "program": "dft", "known_error": "In our tests of r²SCAN on three strongly magnetic metals, the net moment's fall with pressure was within 12% of the measured one in two of them, but three times too small in YFe₂, and in 29 crystals whose d ln m/d ln V was 1 or more, another meta-GGA found no magnetic order in half, and typically differed by a factor of two in the rest."}, "notes": ["r²SCAN can give V, Cr or Mn moments that are too large, or that the real metal lacks, and may then make it far too soft. In one test, on ten metals in which a third or more of the atoms were of those elements and had at least 1 μB, three bulk moduli were 24 to 43% below the measured ones, and the rest within 18%.", "The values leave out spin–orbit coupling."], "caution": "The crystal's structure or ground state is in some doubt; see the notes after the results.", "structure": {"cell": {"a": 3.756, "c": 14.516}, "sites": [["Hf", "4e", 0, 0, 0.1766], ["V", "4c", 0, 0.5, 0], ["Ga", "4e", 0, 0, 0.3705]], "relaxed_in": "r²SCAN", "starting_structure": "a calculated one, made by putting other elements into a structure from the Materials Project or the Crystallography Open Database and relaxing it with the learned potential PET-OMat"}, "values": {"log_moment_slope_with_log_volume": 2.23, "hydrostatic_bulk_modulus_GPa": 130}, "ground_state": {"method": "r²SCAN", "program": "dft", "energy_above_hull_meV_per_atom": 17, "magnetic_order": "antiferromagnetic"}, "notes_on_the_results": {"notes": ["With 2% less and more volume (steps of 0.02 in ln V), and the shape and atoms relaxed, in the same magnetic order, the pressure changes by +2.71 and −2.48 GPa, which is a bulk modulus of 130 GPa. Each 1% of volume changes a by 0.38% and c by 0.24%.", "The integral of the spin density's size, which is 0.64 μB per atom, changes by −4.48% when squeezed and by +4.44% when stretched, so d ln m/d ln V is 2.23.", "The remaining notes are on the crystal's structure and ground state.", "Only some starts reach its moments, and DFT often gives such a metal moments that the real one lacks, so this one's may not be real.", "In its magnetic order, a distortion strains the crystal by up to 0.6%, which is averaged out in the structure that is given."]}, "run_times": {"this_property": ["r²SCAN relaxation in a fixed cell, 6 runs (12 atoms, 480 k-points, spin-polarised): from 50 s to 1.7 min (both of those: 2 steps) on 16 vCPUs (Intel Xeon), summing to 8.5 min."]}}